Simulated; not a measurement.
{"material": "monolayer SnSe on NbS₂", "family": "contacts to monolayer semiconductors", "design": {"channel": "SnSe", "contact": "NbS2", "face": null}, "system": "monolayer SnSe on NbS₂", "channel": "SnSe", "contact": "NbS₂", "contact_structure": "2H", "contact_face": "(0001)", "method": "One unstrained sheet on a slab of the contact, relaxed in r²SCAN+rVV10 by our DFT code, with 0.1 eV of Gaussian smearing, from a structure that the learned potential PET-MAD had chosen and relaxed. The free sheet's HSE06 band edges, with spin–orbit shifts from r²SCAN in VASP, are placed by the electrostatic potential at the sheet's innermost atoms. The values are the cells' weighted mean.", "check_against_measurements": {"summary": "Against published spectra of 18 monolayers on clean conductors (such as those of Bruix et al.), hole barriers were 0.20 eV off (root mean square, and 0.64 at worst), and the change from one channel to another 0.13 eV off, while three monolayer transistors' electron barriers (Xing et al. and Liu et al.) were 0.16 to 0.63 eV under the calculated ones. The change from one contact to another is much less sure: in those spectra it was 0.23 eV off, no better than predicting no change (0.20), and in devices, mostly of thicker flakes that were calculated as one sheet, it was 0.34 eV off against 0.42, a gain that rests on one laboratory's series, with only 5 of 14 large calculated changes measured at half their size or more. One more measured contact gave no result, as its relaxation didn't settle. A later comparison, with one spectrum each of MoSSe, WSSe, PtTe₂, phosphorene, arsenene and PbI₂ (such as that of Sakano et al.), was worse: their hole barriers were 0.38 eV off (0.73 for phosphorene), and a change of channel 0.41 eV, against 0.73 for predicting none. Beyond those, only the dichalcogenides of Mo and W, PtSe₂, InSe and GaSe were compared. The other properties, the metallic compounds and most of the other contacts weren't.", "properties": {"electron barrier": {"bar": "missed, with an error of 0.23 eV in a change of contact in spectra, against 0.20 for predicting no change, though it met the bar in devices and, over all the spectra, for a change of channel", "least_change_taken_as_resolved": "0.45 eV"}, "hole barrier": {"bar": "missed, with an error of 0.23 eV in a change of contact in spectra, against 0.20 for predicting no change, though it met the bar in devices and, over all the spectra, for a change of channel", "least_change_taken_as_resolved": "0.45 eV"}}, "failed": {"a barrier's change between two contacts, against spectra": "an error in a change of 0.23 eV, against a bar of 0.40 and 0.20 for predicting no change, though it beat that against devices"}}, "limits": "This is an ideal, clean and static contact to an undoped sheet, unlike a metal that is evaporated straight onto one. The free sheet's edges are moved rigidly, which leaves out the contact's screening of the gap and the mixing of their states. Barriers read from transistors can be far lower. Only pure Fe, Co and Ni have spin, and no charge density wave is looked for, though a contact's free top layer can relax into one. The sheet can shift one thin slab's work function by up to about 0.3 eV.", "definitions": "The electron barrier is the sheet's conduction edge less the Fermi level, and the hole barrier the Fermi level less its valence edge. The spacing is between the two facing planes of atoms. The work of separation parts the two without letting either relax.", "free_sheet": {"structure": "puckered", "lattice_A": [4.163, 4.5], "ionisation_energy_eV": 4.752, "electron_affinity_eV": 3.206}, "values": {"electron_barrier_eV": 1.539, "hole_barrier_eV": 0.006, "work_function_of_slab_underside_eV": 6.27, "vacuum_level_change_on_adding_sheet_eV": -1.357, "rigid_work_of_separation_J_per_m2": 0.486, "spacing_between_outer_planes_A": 2.961}, "cells": [{"contact_thickness": "2 layers", "contact_strains": [0.0376, -0.0025], "area_A2": 149.88, "weight": 0.459, "values": {"electron_barrier_eV": 1.534, "hole_barrier_eV": 0.011, "work_function_of_slab_underside_eV": 6.305, "vacuum_level_change_on_adding_sheet_eV": -1.391, "rigid_work_of_separation_J_per_m2": 0.485, "spacing_between_outer_planes_A": 2.951}, "largest_force_eV_per_A": 0.036, "structure_from_learned_potential": {"cell_A": [[8.326, 9.0, 0.0], [-8.326, 9.0, 0.0], [0.0, 0.0, 29.136]], "symbols": ["Sn", "Sn", "Se", "Se", "Sn", "Sn", "Se", "Se", "Sn", "Sn", "Se", "Se", "Sn", "Sn", "Se", "Se", "Sn", "Sn", "Se", "Se", "Sn", "Sn", "Se", "Se", "Sn", "Sn", "Se", "Se", "Sn", "Sn", "Se", "Se", "S", "S", "S", "S", "S", "S", "S", "S", "S", "S", "S", "S", "S", "S", "S", "Nb", "Nb", "Nb", "Nb", "Nb", "Nb", "Nb", "Nb", "Nb", "Nb", "Nb", "Nb", "Nb", "Nb", "Nb", "S", "S", "S", "S", "S", "S", "S", "S", "S", "S", "S", "S", "S", "S", "S", "S", "S", "S", "S", "S", "S", "S", "S", "S", "S", "S", "S", "S", "S", "S", "Nb", "Nb", "Nb", "Nb", "Nb", "Nb", "Nb", "Nb", "Nb", "Nb", "Nb", "Nb", "Nb", "Nb", "Nb", "S", "S", "S", "S", "S", "S", "S", "S", "S", "S", "S", "S", "S", "S", "S"], "positions_A": [[0.45, 12.179, 19.227], [2.568, 14.377, 22.135], [0.467, 12.54, 21.984], [2.573, 14.671, 19.452], [0.472, 16.56, 19.1], [2.532, 18.88, 22.069], [0.464, 16.983, 21.832], [2.522, 19.261, 19.402], [4.584, 7.558, 19.105], [6.68, 9.841, 22.074], [4.579, 7.978, 21.834], [6.682, 10.146, 19.408], [4.618, 12.076, 19.124], [6.676, 14.355, 22.112], [4.625, 12.478, 21.888], [6.681, 14.695, 19.432], [4.624, 16.545, 19.041], [6.678, 18.904, 22.075], [4.622, 17.046, 21.796], [6.682, 19.347, 19.409], [4.595, 21.187, 19.234], [6.683, 23.414, 22.136], [4.576, 21.548, 21.99], [6.689, 23.651, 19.449], [8.748, 12.083, 19.131], [10.791, 14.384, 22.136], [8.736, 12.484, 21.894], [10.796, 14.668, 19.452], [8.75, 16.543, 19.04], [10.825, 18.876, 22.068], [8.738, 17.041, 21.795], [10.843, 19.248, 19.401], [4.996, 9.131, 16.156], [3.355, 6.16, 16.16], [1.66, 3.125, 16.189], [-0.005, 0.129, 16.158], [3.332, 12.126, 16.189], [1.668, 9.109, 16.175], [0.018, 6.139, 16.183], [-1.667, 3.132, 16.2], [1.635, 15.158, 16.164], [0.002, 12.123, 16.194], [-1.667, 9.097, 16.195], [-3.349, 6.137, 16.185], [-1.67, 15.171, 16.144], [-3.336, 12.123, 16.195], [-5.002, 9.107, 16.179], [3.324, 10.142, 14.636], [1.669, 7.144, 14.62], [-0.0, 4.138, 14.653], [6.66, 10.157, 14.63], [1.66, 13.145, 14.658], [-0.005, 10.119, 14.659], [-1.666, 7.14, 14.646], [-3.331, 4.138, 14.652], [-0.004, 16.149, 14.594], [-1.667, 13.148, 14.661], [-3.328, 10.118, 14.662], [-5.001, 7.143, 14.624], [4.997, 7.149, 14.591], [3.332, 4.145, 14.657], [-6.657, 10.139, 14.64], [4.99, 9.143, 13.09], [3.323, 6.109, 13.089], [1.665, 3.128, 13.121], [-0.0, 0.141, 13.092], [3.323, 12.13, 13.12], [1.653, 9.129, 13.102], [-0.008, 6.116, 13.112], [-1.669, 3.135, 13.113], [1.666, 15.11, 13.092], [-0.007, 12.118, 13.136], [-1.67, 9.118, 13.115], [-3.331, 6.117, 13.113], [-1.668, 15.105, 13.079], [-3.332, 12.117, 13.137], [-4.992, 9.127, 13.104], [3.33, 8.0, 10.078], [1.665, 5.0, 10.078], [0.0, 2.0, 10.078], [6.661, 8.0, 10.078], [1.665, 11.001, 10.078], [0.0, 8.0, 10.078], [-1.665, 5.0, 10.078], [4.996, 11.001, 10.078], [0.0, 14.001, 10.078], [-1.665, 11.001, 10.078], [-3.33, 8.0, 10.078], [3.33, 14.001, 10.078], [-3.33, 14.001, 10.078], [-4.996, 11.001, 10.078], [-6.661, 8.0, 10.078], [3.33, 10.001, 8.545], [1.665, 7.0, 8.545], [0.0, 4.0, 8.545], [6.661, 10.001, 8.545], [1.665, 13.001, 8.545], [0.0, 10.001, 8.545], [-1.665, 7.0, 8.545], [-3.33, 4.0, 8.545], [0.0, 16.001, 8.545], [-1.665, 13.001, 8.545], [-3.33, 10.001, 8.545], [-4.996, 7.0, 8.545], [4.996, 7.0, 8.545], [3.33, 4.0, 8.545], [-6.661, 10.001, 8.545], [3.33, 8.0, 7.0], [1.665, 5.0, 7.0], [0.0, 2.0, 7.0], [6.661, 8.0, 7.0], [1.665, 11.001, 7.0], [0.0, 8.0, 7.0], [-1.665, 5.0, 7.0], [4.996, 11.001, 7.0], [0.0, 14.001, 7.0], [-1.665, 11.001, 7.0], [-3.33, 8.0, 7.0], [3.33, 14.001, 7.0], [-3.33, 14.001, 7.0], [-4.996, 11.001, 7.0], [-6.661, 8.0, 7.0]]}, "structure_after_dft": {"cell_A": [[8.326, 9.0, 0.0], [-8.326, 9.0, 0.0], [0.0, 0.0, 29.136]], "symbols": ["Sn", "Sn", "Se", "Se", "Sn", "Sn", "Se", "Se", "Sn", "Sn", "Se", "Se", "Sn", "Sn", "Se", "Se", "Sn", "Sn", "Se", "Se", "Sn", "Sn", "Se", "Se", "Sn", "Sn", "Se", "Se", "Sn", "Sn", "Se", "Se", "S", "S", "S", "S", "S", "S", "S", "S", "S", "S", "S", "S", "S", "S", "S", "Nb", "Nb", "Nb", "Nb", "Nb", "Nb", "Nb", "Nb", "Nb", "Nb", "Nb", "Nb", "Nb", "Nb", "Nb", "S", "S", "S", "S", "S", "S", "S", "S", "S", "S", "S", "S", "S", "S", "S", "S", "S", "S", "S", "S", "S", "S", "S", "S", "S", "S", "S", "S", "S", "S", "Nb", "Nb", "Nb", "Nb", "Nb", "Nb", "Nb", "Nb", "Nb", "Nb", "Nb", "Nb", "Nb", "Nb", "Nb", "S", "S", "S", "S", "S", "S", "S", "S", "S", "S", "S", "S", "S", "S", "S"], "positions_A": [[0.464, 12.145, 19.2], [2.587, 14.341, 22.07], [0.467, 12.51, 21.93], [2.566, 14.624, 19.384], [0.463, 16.516, 19.062], [2.529, 18.827, 22.014], [0.467, 16.929, 21.782], [2.525, 19.237, 19.336], [4.579, 7.516, 19.065], [6.683, 9.787, 22.001], [4.575, 7.925, 21.784], [6.682, 10.1, 19.33], [4.634, 12.052, 19.095], [6.68, 14.329, 22.028], [4.63, 12.439, 21.85], [6.68, 14.65, 19.342], [4.626, 16.52, 18.974], [6.682, 18.851, 22.034], [4.621, 16.998, 21.73], [6.683, 19.335, 19.356], [4.579, 21.149, 19.202], [6.686, 23.352, 22.134], [4.575, 21.514, 21.931], [6.685, 23.606, 19.446], [8.729, 12.058, 19.1], [10.779, 14.342, 22.074], [8.733, 12.442, 21.854], [10.8, 14.621, 19.387], [8.737, 16.519, 18.977], [10.836, 18.823, 22.013], [8.742, 16.995, 21.731], [10.842, 19.226, 19.335], [4.996, 9.124, 16.114], [3.354, 6.135, 16.121], [1.671, 3.101, 16.136], [0.0, 0.122, 16.115], [3.326, 12.102, 16.135], [1.671, 9.083, 16.13], [0.022, 6.112, 16.144], [-1.664, 3.115, 16.14], [1.641, 15.134, 16.122], [0.005, 12.106, 16.149], [-1.664, 9.067, 16.153], [-3.35, 6.112, 16.146], [-1.666, 15.163, 16.113], [-3.334, 12.106, 16.15], [-5.001, 9.082, 16.132], [3.324, 10.11, 14.578], [1.674, 7.11, 14.571], [0.003, 4.134, 14.591], [6.662, 10.12, 14.574], [1.668, 13.144, 14.598], [-0.003, 10.1, 14.614], [-1.664, 7.099, 14.598], [-3.332, 4.134, 14.592], [0.001, 16.128, 14.552], [-1.664, 13.147, 14.622], [-3.327, 10.099, 14.616], [-5.004, 7.109, 14.573], [4.995, 7.128, 14.551], [3.328, 4.144, 14.599], [-6.654, 10.11, 14.58], [4.996, 9.122, 13.043], [3.336, 6.093, 13.045], [1.672, 3.103, 13.077], [0.001, 0.121, 13.043], [3.325, 12.105, 13.076], [1.654, 9.103, 13.06], [-0.0, 6.1, 13.066], [-1.665, 3.116, 13.073], [1.66, 15.094, 13.046], [-0.007, 12.092, 13.102], [-1.665, 9.091, 13.084], [-3.33, 6.101, 13.066], [-1.665, 15.088, 13.046], [-3.323, 12.092, 13.104], [-4.984, 9.103, 13.062], [3.33, 8.0, 10.157], [1.665, 5.0, 10.157], [0.0, 2.0, 10.157], [6.661, 8.0, 10.157], [1.665, 11.001, 10.157], [0.0, 8.0, 10.157], [-1.665, 5.0, 10.157], [4.996, 11.001, 10.157], [0.0, 14.001, 10.157], [-1.665, 11.001, 10.157], [-3.33, 8.0, 10.157], [3.33, 14.001, 10.157], [-3.33, 14.001, 10.157], [-4.996, 11.001, 10.157], [-6.661, 8.0, 10.157], [3.33, 10.001, 8.626], [1.665, 7.0, 8.626], [0.0, 4.0, 8.626], [6.661, 10.001, 8.626], [1.665, 13.001, 8.626], [0.0, 10.001, 8.626], [-1.665, 7.0, 8.626], [-3.33, 4.0, 8.626], [0.0, 16.001, 8.626], [-1.665, 13.001, 8.626], [-3.33, 10.001, 8.626], [-4.996, 7.0, 8.626], [4.996, 7.0, 8.626], [3.33, 4.0, 8.626], [-6.661, 10.001, 8.626], [3.33, 8.0, 7.085], [1.665, 5.0, 7.085], [0.0, 2.0, 7.085], [6.661, 8.0, 7.085], [1.665, 11.001, 7.085], [0.0, 8.0, 7.085], [-1.665, 5.0, 7.085], [4.996, 11.001, 7.085], [0.0, 14.001, 7.085], [-1.665, 11.001, 7.085], [-3.33, 8.0, 7.085], [3.33, 14.001, 7.085], [-3.33, 14.001, 7.085], [-4.996, 11.001, 7.085], [-6.661, 8.0, 7.085]]}}, {"contact_thickness": "2 layers", "contact_strains": [-0.0024, -0.0274], "area_A2": 168.62, "weight": 0.541, "values": {"electron_barrier_eV": 1.544, "hole_barrier_eV": 0.001, "work_function_of_slab_underside_eV": 6.241, "vacuum_level_change_on_adding_sheet_eV": -1.328, "rigid_work_of_separation_J_per_m2": 0.486, "spacing_between_outer_planes_A": 2.969}, "largest_force_eV_per_A": 0.024, "structure_from_learned_potential": {"cell_A": [[4.163, 9.0, 0.0], [-16.653, 4.5, 0.0], [0.0, 0.0, 29.35]], "symbols": ["Sn", "Sn", "Se", "Se", "Sn", "Sn", "Se", "Se", "Sn", "Sn", "Se", "Se", "Sn", "Sn", "Se", "Se", "Sn", "Sn", "Se", "Se", "Sn", "Sn", "Se", "Se", "Sn", "Sn", "Se", "Se", "Sn", "Sn", "Se", "Se", "Sn", "Sn", "Se", "Se", "S", "S", "S", "S", "S", "S", "S", "S", "S", "S", "S", "S", "S", "S", "S", "S", "S", "S", "Nb", "Nb", "Nb", "Nb", "Nb", "Nb", "Nb", "Nb", "Nb", "Nb", "Nb", "Nb", "Nb", "Nb", "Nb", "Nb", "Nb", "Nb", "S", "S", "S", "S", "S", "S", "S", "S", "S", "S", "S", "S", "S", "S", "S", "S", "S", "S", "S", "S", "S", "S", "S", "S", "S", "S", "S", "S", "S", "S", "S", "S", "S", "S", "S", "S", "Nb", "Nb", "Nb", "Nb", "Nb", "Nb", "Nb", "Nb", "Nb", "Nb", "Nb", "Nb", "Nb", "Nb", "Nb", "Nb", "Nb", "Nb", "S", "S", "S", "S", "S", "S", "S", "S", "S", "S", "S", "S", "S", "S", "S", "S", "S", "S"], "positions_A": [[-12.36, 11.839, 19.291], [-10.307, 14.186, 22.277], [-12.365, 12.295, 22.015], [-10.3, 14.57, 19.611], [-12.399, 16.412, 19.316], [-10.322, 18.687, 22.346], [-12.387, 16.814, 22.078], [-10.297, 18.978, 19.665], [-8.195, 11.914, 19.309], [-6.126, 14.227, 22.31], [-8.201, 12.35, 22.056], [-6.12, 14.607, 19.637], [-8.222, 16.472, 19.451], [-6.11, 18.706, 22.35], [-8.212, 16.836, 22.197], [-6.087, 18.966, 19.667], [-4.022, 11.973, 19.351], [-1.932, 14.2, 22.322], [-4.031, 12.364, 22.116], [-1.938, 14.529, 19.646], [-4.012, 16.467, 19.425], [-1.926, 18.721, 22.3], [-4.01, 16.835, 22.162], [-1.946, 19.079, 19.629], [0.105, 7.352, 19.289], [2.192, 9.666, 22.258], [0.102, 7.825, 22.027], [2.195, 9.999, 19.594], [0.144, 11.933, 19.323], [2.194, 14.173, 22.325], [0.134, 12.303, 22.085], [2.189, 14.502, 19.65], [0.14, 16.385, 19.252], [2.198, 18.707, 22.269], [0.126, 16.852, 22.003], [2.204, 19.095, 19.605], [0.023, -0.06, 16.341], [1.412, 2.941, 16.365], [-1.832, 2.698, 16.398], [-5.08, 2.432, 16.378], [-8.328, 2.167, 16.35], [2.812, 5.95, 16.348], [-0.428, 5.696, 16.39], [-3.711, 5.438, 16.392], [-6.965, 5.16, 16.343], [-10.176, 4.893, 16.312], [-13.392, 4.663, 16.326], [0.946, 8.677, 16.36], [-2.306, 8.405, 16.375], [-5.557, 8.158, 16.358], [-8.789, 7.915, 16.332], [-12.01, 7.674, 16.337], [-7.412, 10.928, 16.33], [-10.635, 10.695, 16.331], [-0.147, 1.86, 14.799], [1.25, 4.853, 14.799], [-1.994, 4.6, 14.83], [-5.237, 4.335, 14.803], [-8.476, 4.07, 14.753], [2.637, 7.849, 14.776], [-0.604, 7.589, 14.796], [-3.85, 7.327, 14.79], [-7.088, 7.066, 14.773], [-10.323, 6.813, 14.766], [-13.56, 6.583, 14.78], [-3.376, 1.599, 14.816], [-2.454, 10.318, 14.807], [-5.704, 10.063, 14.785], [-8.946, 9.834, 14.765], [-12.171, 9.597, 14.767], [-11.717, 3.827, 14.735], [-10.785, 12.594, 14.753], [0.002, -0.041, 13.207], [1.393, 2.947, 13.225], [-1.847, 2.703, 13.244], [-5.076, 2.424, 13.241], [-8.31, 2.149, 13.218], [2.781, 5.942, 13.208], [-0.455, 5.681, 13.24], [-3.686, 5.42, 13.238], [-6.92, 5.164, 13.202], [-10.164, 4.92, 13.175], [-13.412, 4.692, 13.184], [0.929, 8.699, 13.225], [-2.302, 8.424, 13.226], [-5.54, 8.164, 13.212], [-8.781, 7.918, 13.203], [-12.02, 7.679, 13.209], [-7.391, 10.908, 13.196], [-10.635, 10.685, 13.19], [-1.696, 0.833, 10.144], [-0.308, 3.834, 10.144], [-3.546, 3.584, 10.144], [-6.784, 3.334, 10.144], [-10.022, 3.084, 10.144], [1.079, 6.834, 10.144], [-2.159, 6.584, 10.144], [-5.397, 6.334, 10.144], [-8.635, 6.084, 10.144], [-11.873, 5.834, 10.144], [-15.111, 5.584, 10.144], [-0.771, 9.584, 10.144], [-4.009, 9.334, 10.144], [-7.247, 9.084, 10.144], [-10.485, 8.834, 10.144], [-13.723, 8.584, 10.144], [-9.097, 11.834, 10.144], [-12.335, 11.584, 10.144], [-0.154, 1.917, 8.576], [1.234, 4.917, 8.576], [-2.005, 4.667, 8.576], [-5.242, 4.417, 8.576], [-8.48, 4.167, 8.576], [2.621, 7.917, 8.576], [-0.617, 7.667, 8.576], [-3.855, 7.417, 8.576], [-7.093, 7.167, 8.576], [-10.331, 6.917, 8.576], [-13.569, 6.667, 8.576], [-3.392, 1.667, 8.576], [-2.467, 10.417, 8.576], [-5.705, 10.167, 8.576], [-8.943, 9.917, 8.576], [-12.181, 9.667, 8.576], [-11.718, 3.917, 8.576], [-10.793, 12.667, 8.576], [-1.696, 0.833, 7.0], [-0.308, 3.834, 7.0], [-3.546, 3.584, 7.0], [-6.784, 3.334, 7.0], [-10.022, 3.084, 7.0], [1.079, 6.834, 7.0], [-2.159, 6.584, 7.0], [-5.397, 6.334, 7.0], [-8.635, 6.084, 7.0], [-11.873, 5.834, 7.0], [-15.111, 5.584, 7.0], [-0.771, 9.584, 7.0], [-4.009, 9.334, 7.0], [-7.247, 9.084, 7.0], [-10.485, 8.834, 7.0], [-13.723, 8.584, 7.0], [-9.097, 11.834, 7.0], [-12.335, 11.584, 7.0]]}, "structure_after_dft": {"cell_A": [[4.163, 9.0, 0.0], [-16.653, 4.5, 0.0], [0.0, 0.0, 29.35]], "symbols": ["Sn", "Sn", "Se", "Se", "Sn", "Sn", "Se", "Se", "Sn", "Sn", "Se", "Se", "Sn", "Sn", "Se", "Se", "Sn", "Sn", "Se", "Se", "Sn", "Sn", "Se", "Se", "Sn", "Sn", "Se", "Se", "Sn", "Sn", "Se", "Se", "Sn", "Sn", "Se", "Se", "S", "S", "S", "S", "S", "S", "S", "S", "S", "S", "S", "S", "S", "S", "S", "S", "S", "S", "Nb", "Nb", "Nb", "Nb", "Nb", "Nb", "Nb", "Nb", "Nb", "Nb", "Nb", "Nb", "Nb", "Nb", "Nb", "Nb", "Nb", "Nb", "S", "S", "S", "S", "S", "S", "S", "S", "S", "S", "S", "S", "S", "S", "S", "S", "S", "S", "S", "S", "S", "S", "S", "S", "S", "S", "S", "S", "S", "S", "S", "S", "S", "S", "S", "S", "Nb", "Nb", "Nb", "Nb", "Nb", "Nb", "Nb", "Nb", "Nb", "Nb", "Nb", "Nb", "Nb", "Nb", "Nb", "Nb", "Nb", "Nb", "S", "S", "S", "S", "S", "S", "S", "S", "S", "S", "S", "S", "S", "S", "S", "S", "S", "S"], "positions_A": [[-12.361, 11.807, 19.229], [-10.313, 14.174, 22.19], [-12.369, 12.282, 21.938], [-10.317, 14.588, 19.509], [-12.419, 16.438, 19.25], [-10.333, 18.664, 22.285], [-12.392, 16.797, 22.002], [-10.29, 18.948, 19.602], [-8.203, 11.888, 19.223], [-6.135, 14.196, 22.242], [-8.21, 12.331, 21.964], [-6.132, 14.618, 19.559], [-8.244, 16.464, 19.388], [-6.101, 18.68, 22.277], [-8.215, 16.825, 22.11], [-6.088, 18.926, 19.587], [-4.023, 11.958, 19.278], [-1.931, 14.174, 22.24], [-4.038, 12.347, 22.03], [-1.94, 14.506, 19.56], [-4.016, 16.468, 19.376], [-1.918, 18.718, 22.211], [-4.005, 16.821, 22.103], [-1.941, 19.066, 19.522], [0.095, 7.331, 19.22], [2.189, 9.654, 22.152], [0.108, 7.802, 21.949], [2.195, 10.009, 19.473], [0.135, 11.937, 19.251], [2.188, 14.162, 22.258], [0.129, 12.287, 22.0], [2.188, 14.474, 19.583], [0.136, 16.382, 19.197], [2.203, 18.688, 22.183], [0.13, 16.831, 21.939], [2.205, 19.096, 19.505], [0.011, -0.037, 16.318], [1.404, 2.971, 16.298], [-1.837, 2.731, 16.312], [-5.082, 2.474, 16.303], [-8.329, 2.188, 16.272], [2.805, 5.983, 16.293], [-0.433, 5.725, 16.32], [-3.715, 5.464, 16.345], [-6.967, 5.187, 16.291], [-10.184, 4.907, 16.271], [-13.403, 4.682, 16.297], [0.933, 8.708, 16.32], [-2.321, 8.427, 16.332], [-5.572, 8.183, 16.311], [-8.807, 7.943, 16.279], [-12.024, 7.694, 16.283], [-7.416, 10.96, 16.263], [-10.637, 10.725, 16.271], [-0.142, 1.837, 14.737], [1.25, 4.895, 14.729], [-2.023, 4.66, 14.754], [-5.242, 4.397, 14.729], [-8.487, 4.131, 14.686], [2.63, 7.905, 14.724], [-0.616, 7.647, 14.733], [-3.859, 7.35, 14.733], [-7.092, 7.084, 14.713], [-10.33, 6.813, 14.717], [-13.561, 6.573, 14.724], [-3.385, 1.587, 14.745], [-2.442, 10.312, 14.748], [-5.722, 10.066, 14.721], [-8.953, 9.847, 14.699], [-12.18, 9.616, 14.708], [-11.738, 3.888, 14.676], [-10.797, 12.654, 14.705], [-0.007, -0.024, 13.142], [1.386, 2.977, 13.187], [-1.847, 2.738, 13.209], [-5.084, 2.469, 13.198], [-8.313, 2.183, 13.185], [2.783, 5.983, 13.163], [-0.457, 5.719, 13.189], [-3.693, 5.459, 13.166], [-6.932, 5.196, 13.139], [-10.178, 4.942, 13.114], [-13.425, 4.713, 13.117], [0.921, 8.718, 13.16], [-2.323, 8.446, 13.165], [-5.552, 8.19, 13.157], [-8.798, 7.944, 13.158], [-12.032, 7.708, 13.167], [-7.394, 10.946, 13.15], [-10.64, 10.724, 13.153], [-1.696, 0.833, 10.252], [-0.308, 3.834, 10.252], [-3.546, 3.584, 10.252], [-6.784, 3.334, 10.252], [-10.022, 3.084, 10.252], [1.079, 6.834, 10.252], [-2.159, 6.584, 10.252], [-5.397, 6.334, 10.252], [-8.635, 6.084, 10.252], [-11.873, 5.834, 10.252], [-15.111, 5.584, 10.252], [-0.771, 9.584, 10.252], [-4.009, 9.334, 10.252], [-7.247, 9.084, 10.252], [-10.485, 8.834, 10.252], [-13.723, 8.584, 10.252], [-9.097, 11.834, 10.252], [-12.335, 11.584, 10.252], [-0.154, 1.917, 8.688], [1.234, 4.917, 8.688], [-2.005, 4.667, 8.688], [-5.242, 4.417, 8.688], [-8.48, 4.167, 8.688], [2.621, 7.917, 8.688], [-0.617, 7.667, 8.688], [-3.855, 7.417, 8.688], [-7.093, 7.167, 8.688], [-10.331, 6.917, 8.688], [-13.569, 6.667, 8.688], [-3.392, 1.667, 8.688], [-2.467, 10.417, 8.688], [-5.705, 10.167, 8.688], [-8.943, 9.917, 8.688], [-12.181, 9.667, 8.688], [-11.718, 3.917, 8.688], [-10.793, 12.667, 8.688], [-1.696, 0.833, 7.113], [-0.308, 3.834, 7.113], [-3.546, 3.584, 7.113], [-6.784, 3.334, 7.113], [-10.022, 3.084, 7.113], [1.079, 6.834, 7.113], [-2.159, 6.584, 7.113], [-5.397, 6.334, 7.113], [-8.635, 6.084, 7.113], [-11.873, 5.834, 7.113], [-15.111, 5.584, 7.113], [-0.771, 9.584, 7.113], [-4.009, 9.334, 7.113], [-7.247, 9.084, 7.113], [-10.485, 8.834, 7.113], [-13.723, 8.584, 7.113], [-9.097, 11.834, 7.113], [-12.335, 11.584, 7.113]]}}], "notes_on_the_results": {"notes": ["in the slab's own method the sheet's valence edge lies at +0.09 eV from the Fermi level, so with 0.1 eV of smearing holes enter that band and hold the Fermi level there; the hole barrier uses HSE06's edge with its spin–orbit shift, which lies at −0.10 eV from that one"]}, "run_times": ["starting structure from the learned potential PET-MAD, 2 runs (122 to 144 atoms): 68 to 74 s each on 16 vCPUs (AMD EPYC).", "r²SCAN+rVV10 relaxation in our DFT code, 2 runs (122 to 144 atoms): 334 to 1,596 s each on 60 vCPUs (AMD EPYC, Intel Xeon).", "r²SCAN+rVV10 single point in our DFT code, 2 runs (122 to 144 atoms): 213 to 246 s each on 60 vCPUs (AMD EPYC, Intel Xeon).", "r²SCAN+rVV10 single points on the whole and its two parts in our DFT code, 2 runs (122 to 144 atoms): 167 to 251 s each on 60 vCPUs (AMD EPYC)."]}